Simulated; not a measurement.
{"formula": "V4FeRh", "space_group": "P4/mmm", "property": "optical response and colour of a metal", "method": {"name": "r²SCAN", "program": "dft", "known_error": "In our tests on 21 metals, its reflectance near 633 nm missed the measured one by 4 percentage points in the median, but by 19 to 28 in copper, TiN and AuAl₂, and in an earlier test by 38 in VN."}, "notes": ["The spectrum is that of independent particles, without local fields or spin–orbit coupling. The free electrons' damping isn't calculated, but taken as 0.1 eV. The transitions between bands are smeared by 0.1 eV, and their lifetimes, which would smooth peaks and dips, are left out.", "A reflectance is a flat surface's at normal incidence, and the colour is that of its mirror reflection in daylight. They and ε are means over polarisations. The film is free-standing and has that mean ε, and the sunlight is AM1.5G. The sphere is far smaller than the wavelength, and a value for a range is a mean over photon energy. The dip is the lowest clear local minimum from 390 to 750 nm, and its place is only rough.", "These are the figures of the magnetic order that is given, and can change much with that order. The plasma energy and colour can be far off if the moments are false.", "The lowest plasmon is taken as the first energy at which ε₁ rises through zero with an ε₂ under 2, or under 5 if that zero is sharp. The strongest peak of energy loss can lie far higher. Over 8 eV ε₁ often grazes zero, so the plasmon can be many eV wide, and another zero could have counted. Its energy hasn't been tested against measurement.", "The remaining notes are on the crystal's structure and ground state.", "r²SCAN puts the magnetic metals Cr, Fe and Co too low in energy beside many of their compounds, so one that has been made can seem unstable, most of all where that element is among its competing phases.", "r²SCAN can give a metal moments that are too large, or that the real one lacks, and can choose the wrong order."], "values": {"unscreened_plasma_energy_of_free_electrons_eV": 3.47, "least_unscreened_plasma_energy_over_polarisations_eV": 2.9, "polarisation_of_plasmon_and_onset": "across c", "lowest_plasmon_eV": 12.17, "interband_onset_eV": null, "reflectance_percent": {"450 nm": 58, "550 nm": 62, "633 nm": 60, "650 nm": 60}, "permittivity_at_633_nm": {"ε1": 2.6, "ε2": 32}, "dip_in_reflectance": {"wavelength_nm": 400, "reflectance_percent": 57}, "interband_ε2": {"0.5 eV": 72, "0.75 eV": 74, "1 eV": 71, "1.25 eV": 48, "1.5 eV": 37, "2 eV": 33, "3 eV": 22, "5 eV": 10}, "colour_CIELAB": {"L*": 82, "a*": 0, "b*": 3, "C*": 3}, "sunlight_absorbed_by_an_opaque_piece_percent": 36, "daylight_through_a_10_nm_film_percent": 14, "width_of_hyperbolic_range_eV": 0.0, "absorption_of_a_small_sphere_in_water_um2_per_um3": {"400 to 700 nm": 9.9, "700 to 1350 nm": 3.4}, "mean_interband_ε2_from_800_to_2500_nm": 61}, "structure": {"cell": {"a": 2.97, "c": 8.973}, "sites": [["V", "2g", 0, 0, 0.3257], ["V", "2h", 0.5, 0.5, 0.1614], ["Fe", "1a", 0, 0, 0], ["Rh", "1d", 0.5, 0.5, 0.5]], "relaxed_in": "r²SCAN", "starting_structure": "a calculated one from the Alexandria database"}, "ground_state": {"method": "r²SCAN", "program": "dft", "energy_above_hull_meV_per_atom": 71, "magnetic_order": "ferrimagnetic"}, "notes_on_the_results": {"notes": ["The free electrons' plasma energy is 3.47 eV (3.7 across c and 2.9 along c). The plasmon is given for light polarised across c, where the crystal conducts best. That polarisation's ε₁ first rises through zero at 0.44 eV, but with an ε₂ of 89 that is too damped to count as a plasmon. The lowest zero that is sharp, or has little loss, is the plasmon at 12.17 eV.", "For light polarised across c, the ε₂ of the transitions between bands is already over 1 at 0.3 eV, the lowest energy that is looked at, so no onset is given. A clear window, in which it stays under 1 just above the plasmon, is looked for only where the plasmon lies under 5 eV.", "At 633 nm, depending on the polarisation, it reflects 62% across c and 57% along c, a contrast of 5 points.", "The absorption of a small sphere of it in water has no strong, clear peak between 0.5 and 5 eV, but rises to 43 μm² per μm³ by 5 eV. The sphere's plasmon needs ε₁ near −3.5 and a small ε₂.", "From 2.01 eV to 2.78 eV, ε₁ is negative for one polarisation and positive for another, and that is the widest of several such stretches. But to count as hyperbolic it has to be larger in size than ε₂ in both, and no such range is 0.05 eV wide. Within that stretch it comes nearest at 2.15 eV, where ε is −4.4 + 33i across c and 3.8 + 29i along c."]}, "run_times": {"this_property": ["r²SCAN single point with independent-particle optics (6 atoms, 1,152 k-points, 101 bands, k·p interpolation between the k-points, spin-polarised): 2.7 min on 4 vCPUs (AMD EPYC)."]}}